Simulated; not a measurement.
{"material": "amorphous Ga₂Mg₂O₅ on 4H-SiC", "family": "amorphous insulators on GaN and silicon carbide", "design": {"channel": "4H-SiC", "host": "Ga", "guest": "Mg", "share": 0.5, "nitrogen": 0}, "what": "one cell of amorphous Ga₂Mg₂O₅", "formula": "Ga28Mg28O70", "method": "Quenched from the melt with the learned potential PET-MAD, which also gave the vibrations, and relaxed with its cell in r²SCAN (our DFT code). The gap with vibrations is from one snapshot, so its difference from the gap at rest is noisy. A gap is at Γ. It passes over one filled level for every 20 anions, and up to as many empty ones that are spread over fewer than ten atoms. The optical permittivity is from r²SCAN in VASP.", "check_against_measurements": {"summary": "Barriers for holes were compared with 18 photoemission values from three groups, mostly of simple oxides on GaN. A change of insulator within one group's values was 0.63 eV off, against 1.03 eV for predicting no change, but among the metal oxides alone it was hardly better than predicting no change. Barriers for electrons failed the same check (1.6 eV off, no better than no change), and oxynitrides, the interface's own dipole and the other properties are unchecked.", "properties": {"barrier for holes": {"bar": "missed, with an error in a change of 0.63 eV, where 0.5 was allowed and predicting no change gives 1.03", "least_change_taken_as_resolved": "0.65 eV"}}, "failed": {"barrier for electrons": "an error in a change of 1.63 eV, against a bar of 0.50 and 1.60 for predicting no change"}}, "known_limit": "Against 12 measured cases on GaN and SiC, ten of this method's conduction edges were within about 0.8 eV, as often high as low. MgO's was about 3 eV too low, and that of an oxide of Al and Ti 1.5 eV too high. So a change in the barrier for electrons between insulators was no better than predicting none.", "caveats": ["By our own rule, a cell is partly crystallised if its cations' strongest Bragg peak is over half a perfect crystal's. Glassy ones have 0.15 to 0.4 of it, and some lie between.", "The hybrid's gaps of these glasses can miss those of real films by about 2 eV either way. Silica's is 9.9 eV against a measured 8.9 (Afanas'ev and Stesmans, 2000), and MgO's barriers on GaN are 2.3 eV for holes and 0.1 for electrons, against a measured 1.2 and 2.8 (Supardan and colleagues, 2019)."], "quench_ps": 14.7, "partly_crystallised": false, "density_g_cm3": 4.114, "optical_permittivity_zz": 3.147, "gap_ev": {"r2scan": 2.976, "hse06": 4.046, "dielectric_dependent_pbe0": 5.438, "dielectric_dependent_pbe0_with_vibrations": 5.067}, "cations": {"Ga": {"anions_around": 4.286, "median_bond_angstrom": 1.868}, "Mg": {"anions_around": 4.5, "median_bond_angstrom": 2.025}}, "largest_force_left_ev_angstrom": 0.054, "structure_from_learned_potential": {"lattice_angstrom": [[11.513, 0.0, 0.0], [0.0, 11.513, 0.0], [0.0, 0.0, 11.513]], "sites_fractional": [["Ga", 0.8331, 0.7976, 0.0302], ["Mg", 0.9185, 0.6969, 0.7921], ["Mg", 0.6965, 0.2656, 0.6518], ["O", 0.5311, 0.8978, 0.6983], ["O", 0.6387, 0.5114, 0.8419], ["O", 0.6778, 0.816, 0.9736], ["Ga", 0.1188, 0.4673, 0.1795], ["O", 0.3884, 0.7949, 0.2881], ["O", 0.0744, 0.76, 0.8772], ["O", 0.2895, 0.8663, 0.838], ["Mg", 0.2089, 0.8218, 0.52], ["Mg", 0.0946, 0.9299, 0.935], ["O", 0.1381, 0.3351, 0.7358], ["O", 0.8288, 0.5064, 0.4493], ["Ga", 0.5875, 0.8255, 0.1055], ["Mg", 0.2996, 0.8539, 0.1264], ["Ga", 0.8951, 0.5184, 0.5994], ["O", 0.8094, 0.4035, 0.9878], ["Mg", 0.2123, 0.1009, 0.5062], ["O", 0.6595, 0.9412, 0.1924], ["Mg", 0.1403, 0.6454, 0.9888], ["Mg", 0.0712, 0.263, 0.3427], ["O", 0.5203, 0.5487, 0.373], ["Ga", 0.5969, 0.9797, 0.5684], ["O", 0.2094, 0.3446, 0.1183], ["O", 0.3694, 0.1586, 0.4571], ["O", 0.236, 0.0396, 0.6588], ["O", 0.8979, 0.2599, 0.377], ["Mg", 0.8554, 0.3985, 0.8195], ["O", 0.6391, 0.279, 0.8416], ["O", 0.5875, 0.7039, 0.1994], ["Ga", 0.3886, 0.7729, 0.9264], ["O", 0.4192, 0.0465, 0.2459], ["Mg", 0.6848, 0.665, 0.8806], ["O", 0.8516, 0.7736, 0.1843], ["Mg", 0.0856, 0.2028, 0.8505], ["O", 0.2897, 0.442, 0.4946], ["O", 0.8404, 0.1512, 0.6356], ["O", 0.244, 0.2153, 0.9251], ["O", 0.2901, 0.7106, 0.0296], ["O", 0.7909, 0.5371, 0.2282], ["Ga", 0.1071, 0.4898, 0.7714], ["Mg", 0.8005, 0.8949, 0.2947], ["O", 0.07, 0.4351, 0.3332], ["Mg", 0.6703, 0.894, 0.8094], ["Mg", 0.5357, 0.2927, 0.1621], ["Ga", 0.6522, 0.4014, 0.9524], ["Ga", 0.2596, 0.6968, 0.2915], ["O", 0.832, 0.3767, 0.6506], ["Ga", 0.3414, 0.1832, 0.303], ["Ga", 0.9098, 0.2752, 0.0386], ["Mg", 0.8889, 0.4182, 0.3082], ["O", 0.0561, 0.4812, 0.5688], ["O", 0.1843, 0.1487, 0.2741], ["Mg", 0.2984, 0.5934, 0.5802], ["Mg", 0.6206, 0.5433, 0.2122], ["O", 0.2154, 0.6019, 0.7296], ["O", 0.9283, 0.9244, 0.9986], ["Ga", 0.8562, 0.0303, 0.5305], ["O", 0.5801, 0.1344, 0.6014], ["O", 0.7501, 0.7585, 0.7565], ["Ga", 0.4689, 0.2413, 0.5515], ["Ga", 0.4881, 0.733, 0.6675], ["O", 0.9226, 0.2508, 0.872], ["O", 0.9677, 0.9744, 0.2481], ["O", 0.9683, 0.377, 0.149], ["Ga", 0.258, 0.3809, 0.973], ["Ga", 0.0858, 0.9837, 0.6687], ["O", 0.4074, 0.3162, 0.2626], ["Ga", 0.0838, 0.5619, 0.4334], ["Ga", 0.7568, 0.7559, 0.5868], ["O", 0.9543, 0.5287, 0.7774], ["O", 0.3402, 0.7744, 0.6192], ["O", 0.0447, 0.6008, 0.1203], ["Mg", 0.8645, 0.1041, 0.804], ["Mg", 0.371, 0.9653, 0.7246], ["O", 0.2599, 0.549, 0.2403], ["Mg", 0.3657, 0.4595, 0.3406], ["O", 0.893, 0.6774, 0.6101], ["Ga", 0.3601, 0.2419, 0.8113], ["Ga", 0.3941, 0.9361, 0.3675], ["O", 0.5289, 0.907, 0.4435], ["Mg", 0.0134, 0.7426, 0.2146], ["Mg", 0.8844, 0.5354, 0.0782], ["O", 0.1508, 0.4865, 0.9292], ["O", 0.351, 0.2744, 0.658], ["Ga", 0.595, 0.1382, 0.8983], ["O", 0.0151, 0.0154, 0.5276], ["Ga", 0.5557, 0.5183, 0.5272], ["Ga", 0.2051, 0.3454, 0.5873], ["O", 0.7484, 0.7647, 0.406], ["Ga", 0.8302, 0.6382, 0.3526], ["O", 0.8254, 0.1597, 0.1361], ["Ga", 0.5756, 0.0706, 0.196], ["O", 0.1653, 0.8128, 0.2268], ["O", 0.6065, 0.685, 0.5604], ["O", 0.7812, 0.0389, 0.3901], ["O", 0.0293, 0.1503, 0.0379], ["Ga", 0.9342, 0.0403, 0.1093], ["O", 0.032, 0.0399, 0.8065], ["O", 0.1012, 0.8264, 0.6483], ["Mg", 0.1305, 0.9745, 0.2854], ["O", 0.527, 0.1437, 0.0531], ["O", 0.441, 0.1009, 0.8385], ["O", 0.3939, 0.3854, 0.8862], ["O", 0.8468, 0.6575, 0.9559], ["Mg", 0.1821, 0.1688, 0.0958], ["O", 0.5787, 0.3606, 0.5541], ["O", 0.2264, 0.9982, 0.0575], ["O", 0.1121, 0.2409, 0.5083], ["Ga", 0.1904, 0.7577, 0.7602], ["O", 0.2428, 0.9533, 0.4173], ["O", 0.4518, 0.5603, 0.6443], ["Ga", 0.7906, 0.1695, 0.2986], ["O", 0.7481, 0.9244, 0.5951], ["Mg", 0.3814, 0.0432, 0.994], ["O", 0.4912, 0.6951, 0.8336], ["O", 0.2108, 0.6675, 0.4461], ["Mg", 0.9411, 0.2725, 0.5584], ["O", 0.6337, 0.1997, 0.2695], ["Mg", 0.4737, 0.5164, 0.8055], ["Mg", 0.5673, 0.7393, 0.3707], ["O", 0.5824, 0.4301, 0.0909], ["O", 0.4519, 0.8856, 0.0327], ["O", 0.9884, 0.6696, 0.3631], ["O", 0.7134, 0.046, 0.8568]]}, "structure_after_r2scan": {"lattice_angstrom": [[11.211, -0.161, -0.203], [-0.161, 11.598, -0.077], [-0.203, -0.077, 11.656]], "sites_fractional": [["Ga", 0.8415, 0.7921, 0.036], ["Mg", 0.9186, 0.6996, 0.7923], ["Mg", 0.7191, 0.266, 0.5773], ["O", 0.5411, 0.9051, 0.7022], ["O", 0.6452, 0.5057, 0.8413], ["O", 0.6812, 0.8149, 0.9777], ["Ga", 0.1259, 0.4595, 0.1756], ["O", 0.3923, 0.7953, 0.2918], ["O", 0.074, 0.7585, 0.8778], ["O", 0.2964, 0.8624, 0.8386], ["Mg", 0.2029, 0.8209, 0.5232], ["Mg", 0.0898, 0.9293, 0.9348], ["O", 0.1225, 0.334, 0.7234], ["O", 0.7516, 0.5335, 0.481], ["Ga", 0.5931, 0.8258, 0.1086], ["Mg", 0.2989, 0.8414, 0.1258], ["Ga", 0.876, 0.527, 0.6024], ["O", 0.7888, 0.394, 0.9877], ["Mg", 0.2015, 0.087, 0.5053], ["O", 0.6648, 0.9454, 0.1938], ["Mg", 0.1329, 0.6404, 0.9882], ["Mg", 0.0666, 0.2487, 0.3525], ["O", 0.5148, 0.5573, 0.3713], ["Ga", 0.6072, 0.9818, 0.5743], ["O", 0.2183, 0.3475, 0.1102], ["O", 0.3608, 0.1599, 0.4677], ["O", 0.243, 0.0342, 0.6566], ["O", 0.892, 0.2735, 0.3671], ["Mg", 0.8297, 0.4096, 0.8195], ["O", 0.5709, 0.2757, 0.8729], ["O", 0.5926, 0.7081, 0.2033], ["Ga", 0.394, 0.7666, 0.9258], ["O", 0.4151, 0.0456, 0.2564], ["Mg", 0.6839, 0.6666, 0.8782], ["O", 0.8632, 0.7741, 0.1887], ["Mg", 0.0872, 0.2065, 0.8561], ["O", 0.2675, 0.4499, 0.5021], ["O", 0.861, 0.1644, 0.6215], ["O", 0.2578, 0.2225, 0.9223], ["O", 0.2922, 0.7021, 0.0238], ["O", 0.7784, 0.5287, 0.2352], ["Ga", 0.1008, 0.488, 0.7689], ["Mg", 0.8122, 0.9005, 0.2917], ["O", 0.0909, 0.4126, 0.3254], ["Mg", 0.6796, 0.8981, 0.8212], ["Mg", 0.5304, 0.2904, 0.1696], ["Ga", 0.6255, 0.4054, 0.96], ["Ga", 0.2625, 0.6943, 0.2993], ["O", 0.8205, 0.3823, 0.6518], ["Ga", 0.341, 0.1805, 0.3139], ["Ga", 0.9022, 0.2758, 0.029], ["Mg", 0.9067, 0.4247, 0.2937], ["O", 0.0199, 0.4662, 0.5552], ["O", 0.182, 0.1471, 0.2716], ["Mg", 0.3075, 0.6003, 0.5817], ["Mg", 0.6021, 0.5459, 0.216], ["O", 0.2111, 0.5997, 0.7222], ["O", 0.9277, 0.9232, 0.9971], ["Ga", 0.8705, 0.0408, 0.5216], ["O", 0.5952, 0.1378, 0.5953], ["O", 0.7537, 0.7645, 0.7594], ["Ga", 0.4741, 0.2376, 0.5577], ["Ga", 0.4987, 0.7414, 0.6634], ["O", 0.9184, 0.2629, 0.864], ["O", 0.9666, 0.9968, 0.2423], ["O", 0.9648, 0.381, 0.1374], ["Ga", 0.2615, 0.3874, 0.9677], ["Ga", 0.0891, 0.9819, 0.6737], ["O", 0.407, 0.3142, 0.2755], ["Ga", 0.1031, 0.5285, 0.4379], ["Ga", 0.7654, 0.7703, 0.5855], ["O", 0.9465, 0.5324, 0.7749], ["O", 0.3433, 0.7724, 0.618], ["O", 0.046, 0.59, 0.1191], ["Mg", 0.8615, 0.117, 0.7878], ["Mg", 0.3777, 0.9654, 0.7298], ["O", 0.265, 0.5489, 0.2453], ["Mg", 0.3648, 0.4569, 0.3493], ["O", 0.8969, 0.6844, 0.6116], ["Ga", 0.398, 0.2512, 0.8295], ["Ga", 0.3935, 0.9356, 0.3724], ["O", 0.535, 0.9173, 0.4453], ["Mg", 0.0127, 0.7086, 0.2293], ["Mg", 0.8747, 0.5272, 0.0774], ["O", 0.1432, 0.4831, 0.9239], ["O", 0.3694, 0.2794, 0.6723], ["Ga", 0.5927, 0.1271, 0.9164], ["O", 0.0279, 0.0067, 0.5254], ["Ga", 0.5851, 0.5216, 0.5137], ["Ga", 0.227, 0.3293, 0.5979], ["O", 0.7636, 0.7747, 0.404], ["Ga", 0.8101, 0.6308, 0.3613], ["O", 0.8194, 0.1609, 0.1235], ["Ga", 0.5711, 0.0664, 0.2034], ["O", 0.1604, 0.8007, 0.227], ["O", 0.6085, 0.7169, 0.5518], ["O", 0.7877, 0.0456, 0.3851], ["O", 0.0295, 0.1566, 0.028], ["Ga", 0.9315, 0.0463, 0.0988], ["O", 0.0302, 0.0432, 0.8043], ["O", 0.1004, 0.8256, 0.6536], ["Mg", 0.1341, 0.9702, 0.2667], ["O", 0.5184, 0.1332, 0.0628], ["O", 0.4396, 0.0872, 0.8445], ["O", 0.3894, 0.4117, 0.8789], ["O", 0.8466, 0.6527, 0.96], ["Mg", 0.1863, 0.1743, 0.097], ["O", 0.5769, 0.3578, 0.5289], ["O", 0.2198, 0.9915, 0.0624], ["O", 0.1202, 0.2354, 0.5135], ["Ga", 0.1895, 0.7538, 0.7627], ["O", 0.2382, 0.9457, 0.4134], ["O", 0.4732, 0.563, 0.6288], ["Ga", 0.7951, 0.1707, 0.2872], ["O", 0.7659, 0.9365, 0.5975], ["Mg", 0.3734, 0.0317, 0.9909], ["O", 0.4969, 0.6957, 0.8286], ["O", 0.2037, 0.6657, 0.4472], ["Mg", 0.9757, 0.3006, 0.599], ["O", 0.6341, 0.1994, 0.2701], ["Mg", 0.4786, 0.521, 0.7881], ["Mg", 0.5689, 0.7495, 0.3731], ["O", 0.5598, 0.4318, 0.0961], ["O", 0.4522, 0.8809, 0.0364], ["O", 0.9734, 0.6049, 0.3576], ["O", 0.7188, 0.0567, 0.8622]]}, "run_times": ["r²SCAN and HSE06 on the channel's crystal in our DFT code (8 atoms): 8 s on 16 vCPUs (Intel Xeon).", "melt, quench and vibrations of the glass with PET-MAD, 6 runs (126 atoms): 2,463 to 2,593 s each on 4 vCPUs (AMD EPYC).", "r²SCAN relaxation of the glass in our DFT code, 6 runs (126 atoms): 100 to 519 s each on 16 vCPUs (AMD EPYC).", "levels of the glass in our DFT code, once with HSE06 and twice with dielectric-dependent PBE0, 6 runs (126 atoms): 366 to 614 s each on 16 vCPUs (AMD EPYC, Intel Xeon).", "melt and quench of the insulator on the channel with PET-MAD, 10 runs (297 atoms): 862 to 1,915 s each on 16 vCPUs (AMD EPYC, Intel Xeon).", "r²SCAN relaxation of the stack in our DFT code, 10 runs (393 atoms): 190 to 373 s each on 16 vCPUs (AMD EPYC, Intel Xeon)."]}